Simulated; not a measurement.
{"formula": "CaGeSi", "space_group": "C2/m", "property": "electric field gradients and quadrupole couplings", "method": {"name": "r²SCAN", "program": "dft", "known_error": "In our tests on 74 crystals, 83 quadrupole couplings of various elements lay typically 10% from the measured ones, and within 25% four times in five, though small ones can be far off."}, "notes": ["The gradients are for atoms at rest. Vzz is the tensor's principal value of largest size. A coupling is the size of eQVzz/h, for the isotope's tabulated quadrupole moment Q (Stone, IAEA, INDC(NDS)-0833, 2021)."], "caution": "Some of these results are doubtful; see the notes after them.", "structure": {"cell": {"a": 10.765, "b": 3.902, "c": 6.755, "beta": 102.12}, "sites": [["Ca", "4i", 0.2475, 0, 0.2523], ["Ge", "4i", 0.0512, 0, 0.8459], ["Si", "4i", 0.4535, 0, 0.6469]], "relaxed_in": "r²SCAN", "starting_structure": "a calculated one from the Alexandria database"}, "values": {"sites": {"Ca": {"Vzz_1e21_V_per_m2": -1.49, "asymmetry": 0.0, "Vzz_axis": "along its bonds to Ge and Si", "isotope": "43Ca", "quadrupole_coupling_size_MHz": 1.47, "highest_NQR_line_MHz": 0.315}, "Ge": {"Vzz_1e21_V_per_m2": -7.91, "asymmetry": 0.38, "isotope": "73Ge", "quadrupole_coupling_size_MHz": 37.5, "highest_NQR_line_MHz": 6.18}, "Si": {"Vzz_1e21_V_per_m2": -3.21, "asymmetry": 0.32}}}, "ground_state": {"method": "r²SCAN", "program": "dft", "energy_above_hull_meV_per_atom": 15, "magnetic_order": "none"}, "notes_on_the_results": {"notes": ["At Ge and Si, a coarser mesh of k-points may change the gradient by up to a quarter, or by 0.04 × 10²¹ V/m² where it is small.", "The remaining notes are on the crystal's structure and ground state.", "Another structure of this formula, one from OQMD in space group R-3m, lies 6 meV per atom below the crystal."]}, "run_times": {"this_property": ["r²SCAN single point with electric field gradients, 2 runs (6 atoms): 17 s (1,512 k-points) and 35 s (3,240 k-points) on 16 vCPUs (Intel Xeon)."]}}